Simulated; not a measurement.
{"formula": "Ca2P2O7", "space_group": "P2_1/c", "property": "vacancy", "of": {"defect": "Ca vacancy", "site": ["Ca", "4e", 0.3514, 0.1123, 0.5904], "charge": 0}, "method": {"name": "r²SCAN supercell, relaxed in a fixed cell", "program": "dft", "known_error": "In 25 pure metals the vacancy's energy was 0.3 eV from the measured one on average and up to 1.1 eV off, and five vacancies other than O's in compounds with a gap were 0.2 to 1.1 eV too low; no alloy or metallic compound was checked, and of magnetic compounds only two oxides, whose O vacancies were 0.3 and 0.9 eV too high."}, "notes": ["It is in a supercell of 88 atoms that repeats every 10.0 Å.", "In the compound the chemical potential of Ca is at most its element's, and wherever it is lower, the vacancy costs less by as much.", "Only the neutral defect was calculated, though in a crystal with a gap a charged one may cost less.", "An element's sites are numbered in the order in which the structure lists them.", "The remaining notes are on the crystal's structure and ground state.", "A real form can lie above another if it is made at high pressure or temperature. DFT can also misrank two forms, as r²SCAN puts rutile above anatase, and hcp Co above bcc.", "The gap in r²SCAN is typically 20 to 30% too narrow, by our tests."], "caution": "Some of these results are doubtful; see the notes after them.", "values": {"formation_energy_with_its_atom_put_in_its_element_eV": 11.36, "the_same_with_no_atom_moved_eV": 11.97, "element_as": "fcc Ca (space group Fm-3m)", "change_of_net_moment_muB": 2.0}, "structure": {"cell": {"a": 5.332, "b": 8.487, "c": 13.751, "beta": 112.95}, "sites": [["Ca", "4e", 0.0204, 0.1859, 0.2643], ["Ca", "4e", 0.3514, 0.1123, 0.5904], ["P", "4e", 0.2996, 0.7353, 0.027], ["P", "4e", 0.4062, 0.5119, 0.6807], ["O", "4e", 0.0746, 0.6579, 0.0522], ["O", "4e", 0.2471, 0.7411, 0.911], ["O", "4e", 0.2503, 0.5994, 0.7358], ["O", "4e", 0.2874, 0.0313, 0.7571], ["O", "4e", 0.3104, 0.1567, 0.163], ["O", "4e", 0.3336, 0.5855, 0.5653], ["O", "4e", 0.432, 0.1456, 0.4153]], "relaxed_in": "r²SCAN", "starting_structure": "a calculated one from the Materials Project"}, "ground_state": {"method": "r²SCAN", "program": "dft", "energy_above_hull_meV_per_atom": 6, "magnetic_order": "none"}, "notes_on_the_results": {"notes": ["Of the sites that DFT relaxed, the cheapest is Ca2.", "Relaxing moves the nearest atoms: 8 O by between 0.13 Å inwards and 0.26 Å outwards. The only distance that shortens by 0.4 Å or more, to under 3.6 Å, is O–O, from 3.03 to 2.60 Å.", "The crystal's gap in r²SCAN is 6.32 eV, and the vacancy leaves 2.0 empty states in it, about 0.4 eV above the valence band. Its filled levels lie up to about 0.1 eV above the valence band.", "Many real oxides, nitrides and halides trap a hole on one or two anions beside a cation's vacancy, and a functional without exact exchange tends to spread it. So such a vacancy's empty levels may lie much deeper in the gap, and nothing here shows that it is a shallow acceptor.", "A learned potential (PET-OMat) gave DFT its first guesses, and found no other low minimum by pushing the atoms around this vacancy. From the undistorted crystal, DFT reached the same energy. Eight further starting structures for DFT had a new bond between two of the vacancy's anions. Those gave no clearly lower form. Also relaxed: Ca1, 0.72 eV higher (its largest move is O's 0.51 Å); Ca2 from a starting structure with bonded anions, 1.75 eV higher (its largest move is O's 1.09 Å, its shortest new contact is O–O at 1.54 Å and its highest filled level lies about 0.4 eV above the valence band); Ca2 from a starting structure with bonded anions, 1.85 eV higher (its largest move is O's 1.50 Å, its shortest new contact is O–O at 1.53 Å and its highest filled level lies about 0.5 eV above the valence band).", "The remaining notes are on the crystal's structure and ground state.", "The crystal lies 6 meV per atom above another structure of this formula, in space group P4_1."]}, "run_times": {"this_property": ["The learned potential PET-OMat, relaxations of a supercell with a vacancy (87 atoms, 2 defect positions): 4.1 min on 16 vCPUs (Intel Xeon).", "r²SCAN relaxation in a fixed cell, 23 runs (8 k-points): from 41 s (88 atoms, 7 steps) to 4.5 min (87 atoms, spin-polarised, 15 steps) on 16 vCPUs (AMD EPYC), summing to 40 min.", "r²SCAN single point, 50 runs: from 12 s (44 atoms, 36 k-points) to 91 s (87 atoms, 18 k-points, spin-polarised) on 16 vCPUs (AMD EPYC), summing to 42 min.", "r²SCAN single point (44 atoms, 16 k-points): 19 s on 4 vCPUs (AMD EPYC).", "Together these used 23 vCPU-hours.", "Its runs, timed or not, include those on the perfect crystal, but not any shared ones behind its element's energy."]}}